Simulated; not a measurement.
{"formula": "La8Ti", "space_group": "I4/mmm", "property": "electric field gradients and quadrupole couplings", "method": {"name": "r²SCAN", "program": "dft", "known_error": "In our tests on 74 crystals, none a known magnet or with a U, 83 quadrupole couplings lay typically 10% from the measured ones, but small ones can be far off, and in four salts with nearly degenerate d orbitals Fe's Mössbauer splittings were mostly 1.6 to 3 times too large."}, "notes": ["The gradients are for atoms at rest. Vzz is the tensor's principal value of largest size. A coupling is the size of eQVzz/h, for the isotope's tabulated quadrupole moment Q (Stone, IAEA, INDC(NDS)-0833, 2021). A site's number counts its element's sites in the structure's order.", "The gradients are those of the magnetic state, whose order, uneven filling of the orbitals or slight distortion can give a site a gradient or an asymmetry that the structure's symmetry forbids. Where it makes a site's atoms differ, the largest is given. An NQR line leaves out the hyperfine field of that order, which would split it.", "The remaining notes are on the crystal's structure and ground state.", "r²SCAN can give a metal moments that are too large, or that the real one lacks, and can choose the wrong order."], "caution": "Some of these results are doubtful; see the notes after them.", "values": {"sites": {"La1": {"Vzz_1e21_V_per_m2": 5.81, "asymmetry": 0.54, "Vzz_axis": "at right angles to c", "isotope": "139La", "quadrupole_coupling_size_MHz": 28.9, "highest_NQR_line_MHz": 6.01}, "La2": {"Vzz_1e21_V_per_m2": -4.71, "asymmetry": 0.61, "Vzz_axis": "at right angles to c (along its bonds to La and Ti)", "isotope": "139La", "quadrupole_coupling_size_MHz": 23.4, "highest_NQR_line_MHz": 4.83}, "Ti": {"Vzz_1e21_V_per_m2": 0.01}}}, "structure": {"cell": {"a": 10.931, "c": 5.227}, "sites": [["La", "8h", 0.3386, 0.3386, 0], ["La", "8i", 0.3269, 0, 0], ["Ti", "2a", 0, 0, 0]], "relaxed_in": "r²SCAN", "starting_structure": "a guess, made by putting other elements into a known structure and scaling its cell"}, "ground_state": {"method": "r²SCAN", "program": "dft", "energy_above_hull_meV_per_atom": 92, "magnetic_order": "ferromagnetic"}, "notes_on_the_results": {"notes": ["At Ti, a coarser mesh of k-points may change the gradient by up to a quarter, or by 0.04 × 10²¹ V/m² where it is small.", "At Ti the asymmetry comes out as 0.00, and 49Ti's coupling and highest NQR line as 0.03 and 0.007 MHz. Only Vzz is given as a value, and it shows only that the gradient is near zero, since in a metal so small a one may be mostly the k-mesh's noise."]}, "run_times": {"this_property": ["r²SCAN single point with electric field gradients, 2 runs (9 atoms, spin-polarised): 46 s (648 k-points) and 64 s (1,296 k-points) on 16 vCPUs (AMD EPYC)."]}}